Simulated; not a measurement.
{"formula": "Tl2CaSnO6", "space_group": "R3", "property": "orbital make-up of the electronic states", "method": {"name": "r²SCAN, with Löwdin's projections of the states", "program": "our DFT code", "known_error": "In our tests on 61 crystals, our DFT code and VASP agreed within 0.05 eV on a centre and 1 point on a share nine times in ten, but another choice of orbitals often changes a share by 10 to 60% of itself, and typically moves a centre by 0.1 eV, or by 0.3 for an early metal's d and 0.7 for a metal's p."}, "notes": ["Our DFT code projects the states on free atoms' orbitals, made orthogonal by Löwdin's method, and our own script averages over energy, so counts and shares are approximate.", "A shell's centre is the mean energy of the middle 80% of its filled states, over all its element's atoms, and its marks are the means around their 10% and 90% points. Its count includes its share of the bonds, so a formally empty shell has one too.", "What a shell has below the lowest energy that is counted, as in the 2s bands of N, O and F, is left out, so its count can be short.", "Energies are from the valence-band top, and states are counted down to −12 eV, or −17 for Tl 6s and Sn 5s. A shell may have gaps between its marks, so its centre is a mean and needn't be a level. Weight in a distant band can pull a mark far out, and the centre too.", "The shares of the highest filled and the lowest empty state are means over any states that are degenerate with them. Those within 0.3 eV can differ, since a flatter band nearby can outweigh that state.", "The rest of the states lies in shells that aren't named, such as most elements' outer s, or in no orbital, as between the atoms. Most metals' empty p shells aren't projected on, so their neighbours' counts and shares take in part of that weight.", "The empty d shell of Ca is projected on for the shares, and not for the counts.", "The d shell of Ca is wide enough to take in part of the neighbours' states, so its weight in the filled states can be too high.", "These states are calculated without spin–orbit coupling, which would split Sn 5p and Tl 6p.", "The remaining notes are on the crystal's structure and ground state.", "The gap of an oxide of Zn, Cd, In or tetravalent Sn in r²SCAN is often half the real one."], "structure": {"cell": {"a": 5.665, "c": 14.91}, "sites": [["Tl", "3a", 0, 0, 0], ["Tl", "3a", 0, 0, 0.4964], ["Ca", "3a", 0, 0, 0.2195], ["Sn", "3a", 0, 0, 0.7118], ["O", "9b", 0.0358, 0.3355, 0.7791], ["O", "9b", 0.0542, 0.6687, 0.2866]], "relaxed_in": "r²SCAN", "starting_structure": "a calculated one from the Alexandria database"}, "values": {"filled_shells": {"Tl 6s": {"electrons_per_atom": 0.8, "centre_eV": -4.96, "lower_mark_eV": -6.1, "upper_mark_eV": -3.2}, "Tl 6p": {"electrons_per_atom": 0.7, "centre_eV": -2.37, "lower_mark_eV": -4.1, "upper_mark_eV": -1.1}, "Sn 5s": {"electrons_per_atom": 0.6, "centre_eV": -5.62, "lower_mark_eV": -6.3, "upper_mark_eV": -4.4}, "Sn 5p": {"electrons_per_atom": 0.9, "centre_eV": -3.12, "lower_mark_eV": -5.3, "upper_mark_eV": -1.9}, "O 2p": {"electrons_per_atom": 5.0, "centre_eV": -1.68, "lower_mark_eV": -4.6, "upper_mark_eV": -0.3}}, "shares_within_0.3_eV_of_the_valence_band_top_percent": {"O 2p": 93, "Ca 3d": 1, "the rest": 5}, "shares_within_0.3_eV_of_the_conduction_band_bottom_percent": {"O 2p": 36, "Tl 6s": 27, "Sn 5s": 4, "Tl 6p": 2, "Sn 5p": 1, "the rest": 29}, "shares_of_the_highest_filled_state_percent": {"O 2p": 93, "Tl 6p": 1, "the rest": 6}, "shares_of_the_lowest_empty_state_percent": {"O 2p": 33, "Tl 6s": 27, "Sn 5s": 5, "Sn 5p": 1, "Tl 6p": 1, "the rest": 33}}, "ground_state": {"method": "r²SCAN", "program": "our DFT code", "energy_above_hull_meV_per_atom": 26, "magnetic_order": "none"}, "run_times": {"this_property": ["Our DFT code, r²SCAN single point with density of states, 2 runs (10 atoms, 6×6×6 k-mesh, 12×12×12 k-mesh for the density of states): 33 to 45 s each on 16 vCPUs (Intel Xeon).", "Of these, the runs added for the analysis of the shells (methods run: r²SCAN) used 12 vCPU-minutes.", "Of these, the runs added for the analysis of the band edges (methods run: r²SCAN) used 8.8 vCPU-minutes.", "A calculation may also rest on runs that weren't added for it."]}}